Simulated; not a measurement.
{"formula": "La2Au4GaSn3", "space_group": "P-4m2", "property": "plasma frequency and Fermi velocity", "method": {"name": "r²SCAN", "program": "The DFT code and BoltzTraP2 26.3.1", "known_error": "In our tests on 28 metals, its plasma frequencies missed the measured ones by 13% in the median and were mostly too high, most of all in the magnets Fe and FeSn, at 1.7 and 2.6 times the measured."}, "notes": ["BoltzTraP2 interpolated the bands from 1440 irreducible k-points. The sums over the Fermi surface are at 300 K, without spin–orbit coupling. The plasma frequency is Drude's, unscreened. All electrons are taken to have one mean free path λ, which isn't calculated. Correlations that make electrons heavier are left out."], "values": {"plasma_frequency_eV": 4.71, "rms_fermi_velocity_1e5_m_per_s": 7.39, "resistivity_times_mean_free_path_1e-16_ohm_m2": 17.3, "lowest_plasma_frequency_eV": 3.82, "highest_plasma_frequency_eV": 5.1, "resistivity_times_mean_free_path_along_best_axis_1e-16_ohm_m2": 14.8, "resistivity_times_mean_free_path_along_worst_axis_1e-16_ohm_m2": 26.0}, "structure": {"cell": {"a": 4.611, "c": 11.057}, "sites": [["La", "2g", 0, 0.5, 0.2472], ["Au", "1a", 0, 0, 0], ["Au", "1b", 0.5, 0.5, 0], ["Au", "2g", 0, 0.5, 0.6254], ["Ga", "1c", 0.5, 0.5, 0.5], ["Sn", "1d", 0, 0, 0.5], ["Sn", "2g", 0, 0.5, 0.8652]], "relaxed_in": "r²SCAN", "starting_structure": "a calculated one from the Alexandria database"}, "ground_state": {"method": "r²SCAN", "program": "dft", "energy_above_hull_meV_per_atom": 10, "magnetic_order": "none"}, "notes_on_the_results": {"notes": ["The plasma frequency is 5.10 eV in the ab plane and 3.82 along c, with a root mean square of 4.71. On their own k-mesh, these sums have 0.37 states per eV and atom at the Fermi level.", "The resistivity times λ is 14.8 × 10⁻¹⁶ Ω m² in the ab plane and 26.0 along c, with a harmonic mean of 17.3."]}, "run_times": {"this_property": ["r²SCAN single point with band energies (10 atoms, 196 k-points, bands at 40 k-points): 30 s on 4 vCPUs (AMD EPYC).", "r²SCAN single point with band energies, 9 runs (10 atoms, 196 k-points): from 14 s (bands at 98 k-points) to 49 s (bands at 320 k-points) on 16 vCPUs (AMD EPYC), summing to 5.4 min.", "BoltzTraP2, band interpolation and Boltzmann transport, 5 runs (10 atoms, 5 bands): from 5 s (40 irreducible k-points) to 20 s (1,440 irreducible k-points) on 4 vCPUs (AMD EPYC), summing to 47 s.", "Together these used 92 vCPU-minutes."]}}